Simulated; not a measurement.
{"formula": "ZnSiAsP", "space_group": "I2_12_12_1", "property": "self-trapping of a carrier as a small polaron", "of": {"carrier": "electron"}, "method": {"name": "r²SCAN supercell at one k-point, searched from several distortions in PBEsol, with the carrier's self-interaction avoided by taking its energy from an orbital of the distorted, neutral cell and its forces from a run with a twentieth of it", "program": "VASP 6.6.1, with our DFT code for the permittivities", "known_error": "In 34 cases in oxides and halides, of which only three were free holes, it agreed with measurement on whether a carrier traps itself."}, "notes": ["A starting distortion around a single atom was calculated for Si and Zn, and for no other element.", "The remaining notes are on the crystal's structure and ground state.", "The gap in r²SCAN is typically 20 to 30% too narrow, by our tests."], "values": {"trapping_energy_eV": 0.0}, "structure": {"cell": {"a": 5.471, "b": 5.509, "c": 10.694}, "sites": [["Zn", "4c", 0, 0.25, 0.1175], ["Si", "4c", 0, 0.25, 0.6213], ["As", "4a", 0.26, 0, 0.25], ["P", "4b", 0.25, 0.5197, 0]], "relaxed_in": "r²SCAN", "starting_structure": "a calculated one from the Materials Project"}, "ground_state": {"method": "r²SCAN", "program": "our DFT code", "energy_above_hull_meV_per_atom": 8, "magnetic_order": "none"}, "notes_on_the_results": {"notes": ["The supercell has 48 atoms, and its images lie 10.2 Å apart. In that cell, at one mean-value k-point, away from Γ, VASP relaxed three starting distortions with PBEsol, in which none bound the electron, and then the likeliest of them with r²SCAN. In r²SCAN, at that k-point, the undistorted cell's lowest empty orbital is 39% on Zn, 25% on Si, 19% on P and 17% on As, counting only what lies within spheres about the atoms, which would miss much of it if it is s-like.", "No self-trapped electron was found. From the likeliest starting structure it spread too far to count as localised in both functionals, even when the forces that it exerts on the atoms were artificially increased. So the trapping energy is given as 0. A large polaron, wider than the cell, isn't ruled out."]}, "run_times": {"this_property": ["Our DFT code, r²SCAN single point (8 atoms, 72 k-points): 11 s on 4 vCPUs (Intel Xeon Platinum 8259CL).", "Our DFT code, r²SCAN DFPT Γ-point phonons, permittivity and Born charges with their ground state (8 atoms, 128 k-points, 432-point k-mesh for the density and further k-points of its own for the field's response): 43 s on 16 vCPUs (AMD EPYC)."]}}